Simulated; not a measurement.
{"formula": "Tl5USe4", "space_group": "C2/m", "property": "relaxed structure and formation energy", "method": {"name": "r²SCAN+rVV10", "program": "dft", "known_error": "On compounds of Pa to Cm in our tests, with or without rVV10, it missed over 50 measured formation enthalpies by 0.07 to 0.08 eV per atom and 147 volumes by 2.2% on average. Its competing phases and elements may have used any of our builds. Put on one zero, their energies agreed within 0.13 meV per atom in nine of ten, but about one magnetic run in fifty ended in another state."}, "notes": ["The values with spin–orbit coupling rest on a further run, with no atom moved and the spins started along c. All the others leave it out. With Pa to Cm we haven't tested the coupling's effect on the formation energy against measurement, and it can differ much between functionals and between programs.", "The hull is built from a list of measured and predicted phases of these elements, in the same method. Most of those were relaxed by a learned potential and then loosely by DFT, which in a few left the potential's cell as it was.", "In our tests the cohesive energies of Th to Cm missed by up to 1 eV per atom.", "Without spin–orbit coupling, which lowers free atoms of Tl, Pb, Bi and Po, the cohesive energy is too high.", "The states at the Fermi level are averaged over about 0.1 eV.", "A label such as Tl1 counts that element's sites, in the structure's order.", "The formation energy is relative to hcp Tl, α-U and trigonal Se.", "Our list of phases has no other structure of this formula, so none was compared.", "A partly filled 5f shell has several states in r²SCAN, and a calculation can end in one that is up to 0.1 eV per atom above the lowest, with another gap and another ranking of the magnetic orders.", "The moments on uranium are the spins alone, without the orbital moment, which opposes the spin and is usually as large or larger. The real moments on uranium, and their order, may be quite different, or they may vanish.", "Uranium has no stable isotope, so this crystal is radioactive.", "r²SCAN+rVV10 can give a metal moments that are too large, or that the real one lacks, and can choose the wrong order."], "values": {"formation_energy_eV_per_atom": -0.728, "energy_above_hull_meV_per_atom": 41, "cohesive_energy_eV_per_atom": 3.59, "band_gap_eV": 0.0, "states_at_fermi_level_per_eV_per_atom": 0.23, "unenhanced_sommerfeld_coefficient_mJ_per_K2_per_mol_of_atoms": 0.55, "density_g_per_cm3": 8.62, "volume_Å3_per_atom": 30.37, "magnetic_order": "antiferromagnetic", "kind_of_order_is_decided_in_this_method": true, "net_moment_μB_per_formula_unit": 0.0, "formation_energy_with_spin_orbit_eV_per_atom": -0.673, "band_gap_with_spin_orbit_eV": 0.0, "states_at_fermi_level_with_spin_orbit_per_eV_per_atom": 0.37, "dimensions_of_bonding": 3, "is_polar": false, "nearest_neighbours_Å": {"U–Se": 2.91, "Tl–Se": 3.0}, "neighbours": {"Tl1": "4 Se at 3.34 Å and 4 Tl at 3.40 Å", "Tl2": "3 Se (1 at 3.00 and 2 at 3.02 Å) and 4 Tl (2 at 3.48 and 2 at 3.71 Å)", "Tl3": "4 Se (2 at 3.03, 1 at 3.16 and 1 at 3.42 Å) and 4 Tl (2 at 3.40 and 2 at 3.71 Å) [1 more Se at 3.94 Å]", "U": "6 Se (2 at 2.91 and 4 at 2.92 Å) [USe₆ octahedron, angles 86 to 94°]", "Se1": "1 U at 2.91 Å and 5 Tl (2 at 3.02, 2 at 3.03 and 1 at 3.16 Å)", "Se2": "2 U at 2.92 Å and 4 Tl (1 at 3.00, 2 at 3.34 and 1 at 3.42 Å)"}, "lowest_mixture_of_other_formulas": [{"formula": "Tl4USe4", "space_group": "C2/m", "share_of_atoms": 0.9, "formation_energy_eV_per_atom": -0.854, "structure_is_from": "Alexandria"}, {"formula": "Tl", "share_of_atoms": 0.1}], "energy_above_that_mixture_meV_per_atom": 41}, "structure": {"cell": {"a": 18.626, "b": 4.271, "c": 8.607, "beta": 117.48}, "sites": [["Tl", "2a", 0, 0, 0], ["Tl", "4i", 0.2826, 0, 0.1791], ["Tl", "4i", 0.355, 0, 0.7248], ["U", "2c", 0, 0, 0.5], ["Se", "4i", 0.164, 0, 0.5417], ["Se", "4i", 0.4546, 0, 0.2404]], "relaxed_in": "r²SCAN+rVV10", "before_relaxation": {"source": "a calculated one from the Alexandria database", "space_group": "C2/m", "cell": {"a": 18.893, "b": 4.262, "c": 8.792, "beta": 113.4}, "sites": [["Tl", "2a", 0, 0, 0], ["Tl", "4i", 0.2989, 0, 0.1847], ["Tl", "4i", 0.3532, 0, 0.7216], ["U", "2c", 0, 0, 0.5], ["Se", "4i", 0.1592, 0, 0.5465], ["Se", "4i", 0.4688, 0, 0.2578]]}}, "notes_on_the_results": {"notes": ["DFT reaches this structure both by itself and after a learned potential has taken the relaxation's first steps. No distortion of lower symmetry was looked for, except any that an order of spins or orbitals brings, so the crystal may be unstable against one.", "Through its 4 Se, Tl1 shares edges with 2 Tl and 2 U, and corners with 8 Tl (Tl–Se–Tl 60 to 117°) and 4 U. Through its 3 Se, Tl2 shares edges with 1 Tl and 2 U, and corners with 9 Tl (Tl–Se–Tl 74 to 175°). Through its 4 Se, Tl3 shares edges with 3 Tl and 2 U, and corners with 9 Tl (Tl–Se–Tl 60 to 175°) and 1 U. Through its 6 Se, U shares edges with 10 Tl and 2 U, and corners with 6 Tl.", "It has no gap, as the valence and conduction bands overlap, by at least 0.69 eV. r²SCAN puts the filled 5f levels of uranium too high and the empty ones too low, which can close a gap.", "With spin–orbit coupling it has no gap, as the valence and conduction bands overlap by at least 0.73 eV. Without it there is none, as they overlap by at least 0.69 eV. The two overlaps come from different k-points, so a change in them needn't all be the coupling's."]}, "run_times": {"relaxation_and_ground_state": ["The learned potential PET-OMat, first guess at the structure, which DFT may not use (10 atoms): 8 s on 4 vCPUs (AMD EPYC).", "r²SCAN+rVV10 single point, 2 runs (10 atoms, 36 k-points, spin-polarised): 3.8 to 12 min each on 4 vCPUs (Intel Xeon).", "r²SCAN+rVV10 single point, 9 runs (spin-polarised, light settings): from 37 s (10 atoms, 128 k-points) to 2.9 min (20 atoms, 64 k-points) on 16 vCPUs (Intel Xeon), summing to 12 min.", "r²SCAN+rVV10 single point (40 atoms, 90 k-points, spin-polarised): 2.5 h on 32 vCPUs (Intel Xeon).", "r²SCAN+rVV10 relaxation, 6 runs (spin-polarised): from 4.8 min (10 atoms, 60 k-points, 6 steps) to 26 min (20 atoms, 180 k-points, 4 steps) on 16 vCPUs, summing to 84 min.", "r²SCAN+rVV10 relaxation, 6 runs (spin-polarised): from 17 min (10 atoms, 288 k-points, 7 steps) to 3.5 h (40 atoms, 40 k-points, 10 steps) on 32 vCPUs (Intel Xeon), summing to 10 h.", "r²SCAN+rVV10 relaxation, with its SCF unconverged, 8 runs (spin-polarised): from 1.8 min (10 atoms, 60 k-points) to 62 min (40 atoms, 90 k-points) on 16 vCPUs (Intel Xeon), summing to 1.8 h.", "r²SCAN+rVV10 single point, 6 runs (light settings): from 8 s (10 atoms, 135 k-points) to 92 s (40 atoms, 40 k-points, spin-polarised) on 16 vCPUs (Intel Xeon), summing to 5.8 min.", "r²SCAN+rVV10 single point with band energies, with its SCF unconverged, 3 runs (20 atoms, 180 k-points, spin-polarised): from 11 min (bands at 131 k-points) to 18 min (bands at 20 k-points) on 16 vCPUs (Intel Xeon), summing to 41 min.", "r²SCAN+rVV10 single point with band energies, 3 runs (20 atoms, 180 k-points, bands at 131 k-points, spin-polarised): 15 to 20 min each on 32 vCPUs (Intel Xeon), summing to 53 min.", "r²SCAN+rVV10 single point with band energies, 2 runs (20 atoms, 180 k-points, spin-polarised): 8.8 min (bands at 20 k-points) and 9.0 min (bands at 131 k-points) on 16 vCPUs (Intel Xeon).", "r²SCAN+rVV10 single point with density of states (20 atoms, 40 k-points, 320-point k-mesh for the density of states, spin-polarised): 10 min on 16 vCPUs (Intel Xeon).", "r²SCAN+rVV10+SOC single point with density of states (20 atoms, 40 k-points, 320-point k-mesh for the density of states): 6.5 min on 16 vCPUs (Intel Xeon).", "r²SCAN+rVV10+SOC single point with band energies (20 atoms, 40 k-points, bands at 12 k-points): 4.5 min on 16 vCPUs (Intel Xeon).", "Together these used 506 vCPU-hours."]}}